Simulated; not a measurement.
{"reaction": "SiMeCl3 + H2O → SiMeCl2(OH) + HCl", "what": "Exchange of Cl in trichloro(methyl)silane with H2O, in the gas", "ligands": {"Me": "methyl", "OH": "hydroxo"}, "about": "Each species is calculated as one uncharged molecule in vacuum, in its lowest form found, whatever its form in a real solid, liquid or vapour. Molecules are chosen to fill series, and some have never been made.", "series": ["Exchange of X in SiMeX3 with H2O, in the gas", "Exchange of Cl in SiCl3Z with H2O, in the gas", "Exchange of Cl in SiMeCl3 with a co-reactant, in the gas"], "method": {"program": "The DFT code, in Gaussian basis sets, with all electrons and scalar relativity (X2C).", "structures": "Shapes, conformers and spins were searched with the learned potential OrbMol-v2. The lowest few of each spin were then relaxed in PBE0-D3(BJ), which also gave the harmonic vibrations. That used x2c-TZVPPall on C and H, and the energies' basis on other atoms.", "energies": "Single points on those structures, each with a search for lower electronic states, in x2c-TZVPPall (quadruple zeta from K on) with added diffuse functions, and with no counterpoise correction. Open shells are unrestricted, and so is a singlet where that lowers it. Each species has the spin that is lowest in ωB97M-V, which is the main method. ωB97M(2) is a double hybrid.", "CCSD(T)": "On restricted Hartree–Fock orbitals, in x2c-TZVPPall, plus MP2's change on going to x2c-QZVPPall with added diffuse functions. Hf to Hg instead have cc-pwCVTZ-PP and cc-pwCVQZ-PP, with core potentials. The valence is correlated, with any shells just under it, and the rest is frozen. It isn't extrapolated to a complete basis.", "thermal_terms": "An ideal gas at 1 bar, of rigid rotors with PBE0-D3(BJ)'s unscaled harmonic vibrations. The entropy of modes under about 100 cm⁻¹ is damped by Grimme's formula. Only one conformer counts, so entropies and free energies of floppy molecules are rough. All the methods share these terms, and the spin–orbit shift.", "charges_and_bond_orders": "Intrinsic charges and spin populations come from the DFT code's own form of intrinsic atomic orbitals, and bond orders are Wiberg–Mayer indices in similar orbitals.", "spin_orbit_coupling": "Only degenerate radicals' first-order lowering is counted, from their PBE0 orbitals, or for a free atom from the DFT code's built-in PBE atom."}, "check_against_measurements": "On 30 measured exchange enthalpies (nearly all the mean, per ligand, of replacing all of a centre's halides, methyls or hydrides with HF or water), ωB97M-V is off by a mean of 5 kJ/mol (11%), and passes the marks that were set beforehand. Its changes between like molecules are 19% off, and 58 of the 58 clear ones have the right sign. The other methods' mean errors are PBE0-D3(BJ) 15% on 32, r²SCAN-D4 10% on 32, ωB97M(2) 9.7%, CCSD(T) 7.6%. Cases that the two ωB97M functionals were probably fitted to don't count for those.", "check_of_the_search": "Of 139 random reactions that were searched again, with 2.5 times the effort and other random starts, 0 of 263 species and 2 of 32 saddles came out over 4 kJ/mol lower. The largest fall in a barrier was 41 kJ/mol (13%). The reaction enthalpies moved by a mean of 0.1 kJ/mol (0.04%). That leaves out 1 whose repeat hadn't ended.", "products_less_reactants": {"enthalpy_at_298_K_kJ_per_mol": {"ωB97M-V": -16.9, "PBE0-D3(BJ)": -11.4, "r²SCAN-D4": -17.7, "ωB97M(2)": -17.5, "CCSD(T)": -18.7}, "agreement": "The 5 values agree on its sign. They span 7 kJ/mol, or 43% of ωB97M-V's.", "its_parts_kJ_per_mol": {"ωB97M-V electronic energy": -10.6, "spin–orbit shift": 0.0, "PBE0-D3(BJ) zero-point energy": -5.8, "heating to 298 K": -0.6}, "PBE0-D3(BJ)_entropy_at_298_K_J_per_mol_K": 5, "ωB97M-V_Gibbs_energy_at_1_bar_kJ_per_mol": {"298 K": -18, "500 K": -20, "700 K": -21}, "D3(BJ)_dispersion's_part_of_PBE0's_value_kJ_per_mol": 2.6}, "barrier": {"path": "One step, in the reactant's spin, in which one molecule of the co-reactant binds to the centre, and passes a hydrogen to the leaving ligand's donor atom. No other mechanism was searched, and one may be faster. Any complex of the two reactants isn't calculated here. Where a Lewis acid meets a base such as NH3 or H2O, the barrier from their complex can be higher by 100 kJ/mol or more.", "search": "It's the lowest found in 16 tries with the learned potential OrbMol-v2, refined in PBE0-D3(BJ). It was followed downhill to both sides in PBE0-D3(BJ) too.", "check_against_measurements": "This kind of step is unchecked, as the check had no such case. A check on 9 measured activation energies (of β-hydride elimination from alkyls of B, Al and Ga, and of the decay of SiH4, Si2H6 and GeH4) missed its marks, as only 5 gave a saddle in PBE0. With ωB97M-V added for such saddles, 9 of the same cases give one, and ωB97M-V is off by a mean of 10 kJ/mol (6.3%), and most on Si2H6, whose saddle lies under its products. Its changes between like molecules are 83% off, and too few are clear for a verdict.", "from_the_separate_reactants_to_the_saddle_without_tunnelling": {"enthalpy_at_298_K_kJ_per_mol": {"ωB97M-V": 74.4, "PBE0-D3(BJ)": 71.3, "r²SCAN-D4": 67.6, "ωB97M(2)": 81.1, "CCSD(T)": 84.1}, "agreement": "The 5 values agree on its sign. They span 16 kJ/mol, or 22% of ωB97M-V's.", "its_parts_kJ_per_mol": {"ωB97M-V electronic energy": 76.3, "spin–orbit shift": 0.0, "PBE0-D3(BJ) zero-point energy": 4.1, "heating to 298 K": -6.0}, "PBE0-D3(BJ)_entropy_at_298_K_J_per_mol_K": -146, "ωB97M-V_Gibbs_energy_at_1_bar_kJ_per_mol": {"298 K": 118, "500 K": 149, "700 K": 179}, "D3(BJ)_dispersion's_part_of_PBE0's_value_kJ_per_mol": -8.1}, "saddle_in_PBE0-D3(BJ)": {"imaginary_wavenumber_cm⁻¹": 224, "breaking": [{"bond": "O–H", "length_Å": 1.052, "order": 0.56}, {"bond": "Si–Cl", "length_Å": 2.565, "order": 0.32}], "forming": [{"bond": "Cl–H", "length_Å": 1.765, "order": 0.28}, {"bond": "Si–O", "length_Å": 1.789, "order": 0.53}], "moving_hydrogen's_intrinsic_charge_e": 0.38, "centre's_intrinsic_charge_e": 1.28, "atoms_Å": "Si 0.000 0.000 0.000; C -0.268 -1.542 -0.968; H -0.475 -2.375 -0.300; H -1.087 -1.391 -1.671; H 0.643 -1.767 -1.526; Cl -0.549 1.508 -1.373; Cl 1.434 -1.382 1.617; Cl -1.213 0.486 1.560; O 1.643 0.700 0.098; H 2.024 0.111 0.882; H 1.726 1.661 0.115"}}, "rates": {"method": "Transition-state theory for this one path, with no tunnelling or recrossing, for a free precursor molecule in 100 Pa of the co-reactant. It's capped where the step or its reverse would outrun the collisions of hard spheres 5 Å across. Where the two bind by over about 90 kJ/mol, most of the precursor can be held as their complex, and reacts more slowly than this. It's the forward rate alone, in the high-pressure limit, so a small molecule at a reactor's pressure can be far slower, and a surface far faster. The rates aren't checked against measurements, and an error of 10 kJ/mol changes one 8-fold at 300 °C. The methods share their entropies, whose error can be tenfold too, and isn't in the spread.", "200 °C": {"log10_of_the_rate_per_s": {"ωB97M-V": -6.0, "PBE0-D3(BJ)": -5.6, "r²SCAN-D4": -5.2, "ωB97M(2)": -6.7, "CCSD(T)": -7.0}, "spread_across_methods_in_powers_of_ten": 1.8, "in_ωB97M-V": {"set_by": "the saddle", "ΔH_kJ_per_mol": 74, "log10_of_the_prefactor_of_exp(−ΔH/RT)_per_s": 2.2}}, "300 °C": {"log10_of_the_rate_per_s": {"ωB97M-V": -4.5, "PBE0-D3(BJ)": -4.2, "r²SCAN-D4": -3.9, "ωB97M(2)": -5.1, "CCSD(T)": -5.4}, "spread_across_methods_in_powers_of_ten": 1.5, "in_ωB97M-V": {"set_by": "the saddle", "ΔH_kJ_per_mol": 74, "log10_of_the_prefactor_of_exp(−ΔH/RT)_per_s": 2.3}}, "400 °C": {"log10_of_the_rate_per_s": {"ωB97M-V": -3.4, "PBE0-D3(BJ)": -3.2, "r²SCAN-D4": -2.9, "ωB97M(2)": -4.0, "CCSD(T)": -4.2}, "spread_across_methods_in_powers_of_ten": 1.3, "in_ωB97M-V": {"set_by": "the saddle", "ΔH_kJ_per_mol": 75, "log10_of_the_prefactor_of_exp(−ΔH/RT)_per_s": 2.4}}}, "species": [{"species": "SiMeCl3", "name": "trichloro(methyl)silane", "formula": "CH3Cl3Si", "spin": "singlet", "starts_relaxed": {"by the learned potential": 16, "by DFT, until clearly higher": 3}, "in_PBE0-D3(BJ)": {"bonds_to_the_centre": [{"ligand": "Me", "count": 1, "distances_Å": {"Si–C": 1.84}, "bond_order": 0.88, "relaxed_force_constant_N_per_m": 314, "ligand's_intrinsic_charge_e": -0.24}, {"ligand": "Cl", "count": 3, "distances_Å": {"Si–Cl": 2.04}, "bond_order": 0.89, "relaxed_force_constant_N_per_m": 287, "ligand's_intrinsic_charge_e": -0.31}], "angles_degrees": {"C–Si–Cl": [111], "Cl–Si–Cl": [108]}, "centre's_charge_e": {"intrinsic": 1.17, "Bader": 2.91}, "dipole_moment_D": 1.97, "highest_filled_level_eV": -9.18, "orbital_gap_eV": 8.76, "zero_point_energy_kJ_per_mol": 111.7, "entropy_at_298_K_J_per_mol_K": 350, "strongest_harmonic_infrared_bands_[cm⁻¹,km/mol]": [[449, 18], [580, 272], [764, 64], [813, 152], [1283, 27]], "atoms_Å": "Si 0.000 0.000 0.000; C 0.174 -1.254 -1.335; H 0.106 -2.258 -0.913; H -0.620 -1.124 -2.072; H 1.140 -1.140 -1.828; Cl 0.123 1.887 -0.764; Cl 1.474 -0.222 1.393; Cl -1.800 -0.192 0.939"}}, {"species": "H2O", "name": "water", "formula": "H2O", "smiles": "O", "spin": "singlet"}, {"species": "SiMeCl2(OH)", "name": "dichloro(hydroxy)(methyl)silane", "formula": "CH4Cl2OSi", "spin": "singlet", "starts_relaxed": {"by the learned potential": 24, "by DFT, until clearly higher": 1}, "in_PBE0-D3(BJ)": {"bonds_to_the_centre": [{"ligand": "Me", "count": 1, "distances_Å": {"Si–C": 1.837}, "bond_order": 0.88, "relaxed_force_constant_N_per_m": 321, "ligand's_intrinsic_charge_e": -0.26}, {"ligand": "Cl", "count": 2, "distances_Å": {"Si–Cl": 2.052}, "bond_order": 0.87, "relaxed_force_constant_N_per_m": 273, "ligand's_intrinsic_charge_e": -0.34}, {"ligand": "OH", "count": 1, "distances_Å": {"Si–O": 1.626}, "bond_order": 0.81, "relaxed_force_constant_N_per_m": 500, "ligand's_intrinsic_charge_e": -0.43}], "angles_degrees": {"C–Si–Cl": [111], "C–Si–O": [109], "Cl–Si–Cl": [106], "Cl–Si–O": [110]}, "centre's_charge_e": {"intrinsic": 1.36, "Bader": 3.01}, "dipole_moment_D": 1.05, "highest_filled_level_eV": -9.0, "orbital_gap_eV": 8.58, "zero_point_energy_kJ_per_mol": 144.7, "entropy_at_298_K_J_per_mol_K": 357, "strongest_harmonic_infrared_bands_[cm⁻¹,km/mol]": [[563, 180], [810, 90], [860, 276], [953, 70], [3933, 113]], "atoms_Å": "Si 0.000 0.000 0.000; C -0.825 -1.318 0.977; H -1.908 -1.199 0.922; H -0.519 -1.263 2.022; H -0.556 -2.298 0.582; Cl 2.042 -0.183 0.097; Cl -0.450 1.858 0.746; O -0.494 -0.112 -1.545; H -0.149 0.511 -2.185"}}, {"species": "HCl", "name": "hydrogen chloride", "formula": "HCl", "smiles": "Cl", "spin": "singlet"}], "run_times": ["search over shapes, conformers and spins, with the learned potential OrbMol-v2, 4 runs (2 to 9 atoms): 9 to 42 s each on 4 vCPUs (AMD EPYC).", "PBE0-D3(BJ) relaxations and vibrations, in the DFT code, 4 runs (2 to 9 atoms): 4 to 171 s each on 4 vCPUs (AMD EPYC).", "single points in four functionals, with PBE0's charges and bond orders, in the DFT code, 5 runs (2 to 11 atoms): 8 to 93 s each on 4 vCPUs (AMD EPYC).", "CCSD(T) in a triple-zeta basis, and MP2 in a quadruple-zeta one, in the DFT code, 2 runs (8 to 9 atoms): 34 to 37 s each on 8 vCPUs (AMD EPYC).", "CCSD(T) in a triple-zeta basis, and MP2 in a quadruple-zeta one, in the DFT code, 2 runs (2 to 3 atoms): 3 s each on 4 vCPUs (AMD EPYC).", "search for the saddle point, with the learned potential OrbMol-v2 (11 atoms): 120 s on 4 vCPUs (AMD EPYC).", "PBE0-D3(BJ) saddle search and vibrations, in the DFT code (11 atoms): 242 s on 4 vCPUs (AMD EPYC).", "CCSD(T) in a triple-zeta basis, and MP2 in a quadruple-zeta one, in the DFT code (11 atoms): 54 s on 16 vCPUs (AMD EPYC)."]}